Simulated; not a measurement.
{"material": "amorphous Al₆₉B₂₁Li₅Si₅ oxide", "family": "silicate glasses and oxynitrides", "design": {"base": "Al", "second": "Si", "second_percent": 5, "third": "B", "third_percent": 21, "fourth": "Li", "fourth_percent": 5, "nitrogen": 0}, "nominal_atomic_percent": {"Al": 27.88, "B": 8.48, "Li": 2.02, "O": 59.6, "Si": 2.02}, "method": "The learned potential PET-MAD-S 1.6 cooled 6 melts of about 99 atoms (starting temperature 3300 to 3800 K) at 92 to 110 K/ps, with its pressure corrected to DFT's, to 45% of their starting temperature, and then to 300 K in a few ps. r²SCAN+rVV10 then relaxed each glass's atoms and volume at 0 K. Springs kept the hot anions from pairing. So fast a quench leaves more disorder than a real glass has, and the composition may really crystallise or unmix. VASP then calculated the cells in r²SCAN+rVV10 at one k-point, without spin. A cell counts as relaxed if no force is over 0.15 eV/Å. A learned potential proposes how the ions follow a strain or a field, and directions in which it slides are pinned. That can leave one cell's modulus a fifth too high. The moduli are Voigt's averages, an upper bound. Neighbours are counted within 1.32 times the cation's usual distance to its three nearest anions, and their means are over the cations. The mean bond length averages each kind of bond's median. The formation energy is from the elements' crystals and molecules, whose runs had their own cutoff and k-meshes, with no correction. The electrons' responses are plain r²SCAN's. The spectrum is of independent electrons on a finer mesh, with the empty bands raised by HSE06's shift. Tauc's line is fitted where α is 30,000 to 200,000 per cm, and no gap is given where it ends well below the cells' lowest transitions. The index is at 633 nm, from ε∞ in a finite field, with that spectrum's dispersion.", "check_against_measurements": {"summary": "Against measurements on dense films and bulk glasses of oxides and oxynitrides, this method's mean error, and its root-mean-square error in a change, were: density 1% low and 5% (45 cases); Young's modulus 18% low and 21% (29 cases); index 1% high and 3% (34 cases); dielectric constant κ 3% low and 37% (76 cases); Tauc gap 13% low and 23% (31 cases, and 1 with no value). Over amorphous materials of all sorts, they were 1% high and 2% for 50 bond lengths, and 1% high and 13% for 53 coordination numbers. No formation energy or thermal conductivity was compared.", "properties": {"density": {"bar": "met", "least_change_taken_as_resolved": "12%"}, "Young's modulus": {"bar": "missed, with an error in a change of 21% (23% among films), against a bar of 11% and 64% for predicting no change", "least_change_taken_as_resolved": "26%"}, "refractive index": {"bar": "missed, with an error in a change of 4.1% among films, against a bar of 3.5% and 19% for predicting no change", "least_change_taken_as_resolved": "7%"}, "dielectric constant κ": {"bar": "missed, with an error in a change of 37% (45% among films), against a bar of 15% and 90% for predicting no change", "least_change_taken_as_resolved": "57%"}, "Tauc gap": {"bar": "missed, with an error in a change of 23%, against a bar of 9% and 39% for predicting no change", "least_change_taken_as_resolved": "26%"}, "mean bond length": {"bar": "missed, with an error in a change of 2.7% among films, against a bar of 2% and 22% for predicting no change", "least_change_taken_as_resolved": "4%"}, "mean coordination number": {"bar": "missed, with an error in a change of 13% (15% among films), against a bar of 10% and 69% for predicting no change", "least_change_taken_as_resolved": "17%"}}}, "density_g_per_cm3": {"mean": 2.841, "standard_error": 0.029, "cells": 6}, "youngs_modulus_gpa": {"mean": 121.237, "standard_error": 9.345, "cells": 5}, "refractive_index": {"mean": 1.623, "standard_error": 0.005, "cells": 4}, "static_dielectric_constant": {"mean": 7.308, "standard_error": 0.265, "cells": 4}, "tauc_gap_ev": {"mean": 5.981, "standard_error": 0.083, "cells": 4}, "mean_coordination": {"mean": 4.196, "standard_error": 0.015, "cells": 6}, "mean_bond_length_angstrom": {"mean": 1.738, "standard_error": 0.003, "cells": 6}, "formation_energy_ev_per_atom": {"mean": -3.011, "standard_error": 0.007, "cells": 6}, "reuss_lower_bound_on_youngs_modulus_gpa": 109.626, "neighbours": {"Al": {"O": {"number": 4.512, "median_distance_angstrom": 1.802}}, "B": {"O": {"number": 3.2, "median_distance_angstrom": 1.392}}, "Li": {"O": {"number": 4.167, "median_distance_angstrom": 1.988}}, "O": {"Al": {"number": 2.116, "median_distance_angstrom": 1.802}, "B": {"number": 0.452, "median_distance_angstrom": 1.392}, "Li": {"number": 0.141, "median_distance_angstrom": 1.988}, "Si": {"number": 0.136, "median_distance_angstrom": 1.626}}, "Si": {"O": {"number": 4.0, "median_distance_angstrom": 1.626}}}, "spectrum": {"note": "Near and below the gap it includes the defect states that so fast a quench leaves.", "photon_energy_ev": [5.0, 5.5, 6.0, 6.5, 7.0, 7.5, 8.0, 8.5, 9.0], "epsilon_2": [0.0, 0.004, 0.025, 0.06, 0.175, 0.336, 0.526, 0.735, 1.003]}, "notes_on_the_results": {"remarks": ["Cell 1 gave no elastic constants. They came out unstable, which this method's noise can cause.", "HSE06's highest filled and lowest empty levels at Γ, which may be a defect's, lie 5.28, 5.49, 5.56, 5.88 eV apart in the cells. It puts the six levels on each side of the gap 1.15 eV further apart, on average, than r²SCAN does.", "Tauc's line is fitted to the cells' mean r²SCAN spectrum of independent electrons, raised by that much, where α is 30,000 to 200,000 cm⁻¹. α first reaches 10,000 cm⁻¹ at 6.50 eV and 100,000 cm⁻¹ at 7.90 eV.", "The cells' own indices are 1.627, 1.608, 1.625, 1.631, and those cells' mean density is 2.824 g/cm³."]}, "run_times": ["melt and quench on the learned potential PET-MAD-S 1.6 (with VASP's single points, to correct its pressure), 6 runs (99 atoms): 5,505 to 9,036 s each on 4 vCPUs (AMD EPYC).", "r²SCAN+rVV10 relaxation in VASP, 6 runs (99 atoms): 163 to 348 s each on 16 vCPUs (AMD EPYC, Intel Xeon).", "r²SCAN response to a field in VASP, 4 runs (99 atoms): 351 to 936 s each on 16 vCPUs (AMD EPYC, Intel Xeon).", "r²SCAN+rVV10 force constants in VASP, 4 runs (99 atoms): 290 to 483 s each on 16 vCPUs (AMD EPYC, Intel Xeon).", "r²SCAN+rVV10 elastic constants in VASP, with no result: 639 s on 16 vCPUs (Intel Xeon).", "HSE06 levels in VASP, 4 runs (99 atoms): 104 to 148 s each on 16 vCPUs (AMD EPYC).", "r²SCAN optical spectrum in VASP, 4 runs (99 atoms): 251 to 395 s each on 16 vCPUs (AMD EPYC, Intel Xeon).", "r²SCAN+rVV10 elastic constants in VASP, 5 runs (99 atoms): 552 to 1,103 s each on 16 vCPUs (AMD EPYC)."]}